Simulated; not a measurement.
{"formula": "C8H6ClN3O2S4", "space_group": "P-1", "property": "orbital make-up of the electronic states", "method": {"name": "r²SCAN+rVV10, with Löwdin's projections of the states", "program": "our DFT code", "known_error": "In our tests on 61 crystals, our DFT code and VASP agreed within 0.05 eV on a centre and 1 point on a share nine times in ten, but another choice of orbitals often changes a share by 10 to 60% of itself, and typically moves a centre by 0.1 eV, or by 0.3 for an early metal's d and 0.7 for a metal's p."}, "notes": ["Our DFT code projects the states on free atoms' orbitals, made orthogonal by Löwdin's method, and our own script averages over energy, so counts and shares are approximate.", "A shell's centre is the mean energy of the middle 80% of its filled states, over all its element's atoms, and its marks are the means around their 10% and 90% points. Its count includes its share of the bonds, so a formally empty shell has one too.", "What a shell has below the lowest energy that is counted, as in the 2s bands of N, O and F, is left out, so its count can be short.", "Energies are from the valence-band top, and states are counted down to −12 eV. A shell may have gaps between its marks, so its centre is a mean and needn't be a level. Weight in a distant band can pull a mark far out, and the centre too.", "The shares of the highest filled and the lowest empty state are means over any states that are degenerate with them. Those within 0.3 eV can differ, since a flatter band nearby can outweigh that state.", "The rest of the states lies in shells that aren't named, such as most elements' outer s, or in no orbital, as between the atoms."], "caution": "The crystal's structure or ground state is in some doubt; see the notes after the results.", "values": {"filled_shells": {"C 2p": {"electrons_per_atom": 2.5, "centre_eV": -5.49, "lower_mark_eV": -9.4, "upper_mark_eV": -2.0}, "H 1s": {"electrons_per_atom": 0.6, "centre_eV": -5.32, "lower_mark_eV": -8.5, "upper_mark_eV": -3.4}, "O 2p": {"electrons_per_atom": 4.7, "centre_eV": -3.46, "lower_mark_eV": -6.8, "upper_mark_eV": -0.6}, "N 2p": {"electrons_per_atom": 3.4, "centre_eV": -4.03, "lower_mark_eV": -7.9, "upper_mark_eV": -1.7}, "S 3p": {"electrons_per_atom": 3.4, "centre_eV": -4.01, "lower_mark_eV": -7.7, "upper_mark_eV": -1.0}, "Cl 3p": {"electrons_per_atom": 5.0, "centre_eV": -3.6, "lower_mark_eV": -7.3, "upper_mark_eV": -1.7}}, "shares_within_0.3_eV_of_the_valence_band_top_percent": {"C 2p": 33, "S 3p": 29, "O 2p": 24, "N 2p": 7, "Cl 3p": 2, "H 1s": 1, "the rest": 5}, "shares_within_0.3_eV_of_the_conduction_band_bottom_percent": {"C 2p": 34, "S 3p": 33, "N 2p": 25, "O 2p": 5, "the rest": 3}, "shares_of_the_highest_filled_state_percent": {"C 2p": 40, "S 3p": 36, "O 2p": 13, "N 2p": 6, "Cl 3p": 4, "the rest": 2}, "shares_of_the_lowest_empty_state_percent": {"C 2p": 35, "N 2p": 29, "S 3p": 28, "O 2p": 5, "the rest": 3}}, "structure": {"cell": {"a": 8.06, "b": 9.029, "c": 9.727, "alpha": 112.28, "beta": 95.73, "gamma": 100.8}, "sites": [["C", "2i", 0.015, 0.2409, 0.1983], ["C", "2i", 0.0772, 0.6962, 0.8885], ["C", "2i", 0.1961, 0.5178, 0.9376], ["C", "2i", 0.2126, 0.224, 0.7751], ["C", "2i", 0.2384, 0.6235, 0.5268], ["C", "2i", 0.2463, 0.37, 0.9132], ["C", "2i", 0.2514, 0.6527, 0.086], ["C", "2i", 0.4715, 0.1514, 0.4366], ["H", "2i", 0.1705, 0.5287, 0.5587], ["H", "2i", 0.1794, 0.728, 0.5559], ["H", "2i", 0.2438, 0.5725, 0.4066], ["H", "2i", 0.3368, 0.095, 0.3839], ["H", "2i", 0.4497, 0.9379, 0.5939], ["H", "2i", 0.4855, 0.2124, 0.5591], ["O", "2i", 0.3411, 0.6542, 0.1963], ["O", "2i", 0.4379, 0.7912, 0.7959], ["N", "2i", 0.0906, 0.1867, 0.2676], ["N", "2i", 0.0999, 0.547, 0.8325], ["N", "2i", 0.266, 0.0958, 0.7726], ["S", "2i", 0.1692, 0.8204, 0.0787], ["S", "2i", 0.365, 0.3513, 0.0604], ["S", "2i", 0.3709, 0.1109, 0.9298], ["S", "2i", 0.4537, 0.6961, 0.6334], ["Cl", "2i", 0.106, 0.2118, 0.6084]], "relaxed_in": "r²SCAN+rVV10", "starting_structure": "a measured one from the Crystallography Open Database"}, "ground_state": {"method": "r²SCAN+rVV10", "program": "our DFT code", "energy_above_hull_meV_per_atom": 363, "magnetic_order": "none"}, "notes_on_the_results": {"notes": ["The remaining notes are on the crystal's structure and ground state.", "Its volume ends 5% smaller than in the measured structure from which it began. The calculation leaves out thermal and zero-point expansion.", "In our tests on crystals of molecules, so narrow a gap in r²SCAN+rVV10 was typically 25 to 40% narrower than HSE06's, which may itself be too narrow."]}, "run_times": {"this_property": ["Our DFT code, r²SCAN+rVV10 single point with density of states (48 atoms, 36 k-points, 7×7×7 k-mesh for the density of states): 2.7 min on 16 vCPUs (Intel Xeon)."]}}